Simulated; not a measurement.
{"formula": "CuMnCr4S8", "space_group": "F-43m", "property": "phonon spectrum", "method": {"name": "harmonic phonons by finite displacements in r²SCAN", "program": "The DFT code for the forces and phonopy 4.13 for the interpolation, with our own scripts for the force constants and sums", "known_error": "In our tests on crystals that r²SCAN makes magnetic metals, the highest optical frequency at Γ, without any longitudinal shift, was typically 4% from the measured one and at worst 19% (12 crystals), but it gave a stable ferromagnet (hcp Co) a large imaginary mode in two programs."}, "notes": ["The force constants are from frozen waves at 3 distinct wavevectors, on a superlattice that is at least 14 Å across.", "The electrons are smeared by 0.15 eV, which weakens any anomaly that comes from the Fermi surface.", "The sums over the modes are given whether or not the crystal survives to each temperature, and leave out anharmonicity, thermal expansion, the electrons' part and the spins' part.", "The k-points can move a metal's low modes far: in our tests a denser mesh raised one by half in one metal, and made a large imaginary one real in another.", "An instability that the Fermi surface causes between the calculated wavevectors could be missed, as could a weak one to a uniform strain.", "The Debye temperature is that of a Debye spectrum with the same mean frequency, and can lie far from the usual one, which rests on the sound waves.", "The dispersion's lines are in the reciprocal axes of the conventional cell, and run from Γ up to the wave that doubles the primitive cell. A point with * is interpolated, which is least sure for the lowest branches, and can make a real mode imaginary.", "The remaining notes are on the crystal's structure and ground state.", "Without a U, r²SCAN can turn an insulating sulfide or selenide with moments into a metal, as r²SCAN did GaV₄S₈ in our tests, though most such metals had no gap in HSE06 either.", "r²SCAN can give a metal moments that are too large, or that the real one lacks, and can choose the wrong order."], "caution": "The crystal's structure or ground state is in some doubt; see the notes after the results.", "values": {"has_imaginary_modes": false, "highest_frequency_cm-1": 379, "optical_frequencies_at_gamma_cm-1": [123, 123, 123, 136, 136, 136, 137, 137, 137, 194, 194, 238, 238, 238, 239, 239, 239, 243, 243, 280, 287, 287, 287, 289, 289, 289, 295, 295, 302, 302, 302, 339, 339, 339, 357, 358, 358, 358, 372], "frequencies_at_zone_boundary_cm-1": {"L": [70, 70, 96, 96, 124, 125, 126, 126, 142, 166, 169, 169, 178, 179, 179, 221, 221, 247, 247, 250, 253, 266, 266, 272, 272, 276, 287, 287, 293, 293, 298, 298, 305, 309, 330, 335, 335, 351, 351, 351, 370, 377], "X": [83, 83, 100, 100, 122, 129, 129, 143, 161, 163, 165, 165, 166, 170, 196, 196, 222, 222, 245, 246, 269, 269, 276, 276, 279, 279, 285, 285, 289, 290, 307, 307, 308, 313, 331, 334, 334, 349, 350, 350, 355, 379]}, "dispersion_cm-1": {"(ζ, 0, 0)": {"ζ = 0": [0, 0, 0, 123, 123, 123, 136, 136, 136, 137, 137, 137, 194, 194, 238, 238, 238, 239, 239, 239, 243, 243, 280, 287, 287, 287, 289, 289, 289, 295, 295, 302, 302, 302, 339, 339, 339, 357, 358, 358, 358, 372], "ζ = 1/2*": [49, 49, 95, 118, 118, 121, 127, 127, 140, 145, 151, 151, 184, 192, 217, 217, 230, 242, 244, 249, 256, 256, 257, 282, 282, 288, 288, 289, 290, 292, 302, 303, 303, 304, 336, 337, 337, 346, 355, 355, 366, 374], "ζ = 1": [83, 83, 100, 100, 122, 129, 129, 143, 161, 163, 165, 165, 166, 170, 196, 196, 222, 222, 245, 246, 269, 269, 276, 276, 279, 279, 285, 285, 289, 290, 307, 307, 308, 313, 331, 334, 334, 349, 350, 350, 355, 379]}, "(ζ, ζ, 0)": {"ζ = 0": [0, 0, 0, 123, 123, 123, 136, 136, 136, 137, 137, 137, 194, 194, 238, 238, 238, 239, 239, 239, 243, 243, 280, 287, 287, 287, 289, 289, 289, 295, 295, 302, 302, 302, 339, 339, 339, 357, 358, 358, 358, 372], "ζ = 1/2*": [69, 72, 100, 111, 118, 124, 128, 137, 137, 144, 151, 171, 176, 188, 206, 216, 218, 239, 248, 251, 252, 260, 267, 273, 280, 285, 285, 288, 291, 296, 297, 301, 305, 309, 328, 335, 339, 349, 351, 352, 367, 377], "ζ = 1": [83, 83, 100, 100, 122, 129, 129, 143, 161, 163, 165, 165, 166, 170, 196, 196, 222, 222, 245, 246, 269, 269, 276, 276, 279, 279, 285, 285, 289, 290, 307, 307, 308, 313, 331, 334, 334, 349, 350, 350, 355, 379]}, "(ζ, ζ, ζ)": {"ζ = 0": [0, 0, 0, 123, 123, 123, 136, 136, 136, 137, 137, 137, 194, 194, 238, 238, 238, 239, 239, 239, 243, 243, 280, 287, 287, 287, 289, 289, 289, 295, 295, 302, 302, 302, 339, 339, 339, 357, 358, 358, 358, 372], "ζ = 1/4*": [41, 41, 85, 115, 115, 127, 128, 128, 130, 144, 152, 152, 190, 190, 222, 226, 226, 244, 244, 245, 254, 254, 260, 284, 284, 284, 286, 286, 295, 295, 298, 299, 299, 307, 334, 338, 338, 351, 355, 355, 368, 374], "ζ = 1/2": [70, 70, 96, 96, 124, 125, 126, 126, 142, 166, 169, 169, 178, 179, 179, 221, 221, 247, 247, 250, 253, 266, 266, 272, 272, 276, 287, 287, 293, 293, 298, 298, 305, 309, 330, 335, 335, 351, 351, 351, 370, 377]}}, "density_of_states": {"bin_width_cm-1": 20, "percent_of_modes": [0, 0, 1, 2, 3, 4, 10, 5, 5, 4, 3, 4, 9, 8, 15, 7, 7, 8, 5]}, "mean_frequency_cm-1": 238, "mean_frequency_by_element_cm-1": {"Cu": 134, "Mn": 186, "Cr": 221, "S": 266}, "debye_temperature_of_the_mean_frequency_K": 456, "widest_gap_cm-1": 12, "branch_groups": [{"branches": 34, "range_cm-1": [0, 314], "kinetic_energy_percent": {"S": 52, "Cr": 32}}, {"branches": 8, "range_cm-1": [326, 379], "kinetic_energy_percent": {"S": 78, "Cr": 16}}], "zero_point_energy_meV_per_atom": 44.2, "vibrational_free_energy_meV_per_atom": {"50 K": 44, "100 K": 42, "200 K": 30, "298 K": 8, "600 K": -99, "1000 K": -299}, "vibrational_entropy_J_per_K_mol_atoms": {"50 K": 1.4, "100 K": 6.2, "200 K": 16.9, "298 K": 25.2, "600 K": 41.6, "1000 K": 54.1}, "isochoric_heat_capacity_J_per_K_mol_atoms": {"50 K": 3.5, "100 K": 11.0, "200 K": 19.3, "298 K": 22.1, "600 K": 24.2, "1000 K": 24.7}, "isochoric_specific_heat_at_298_K_J_per_g_K": 0.531, "mean_on_site_force_constant_N_per_m": {"Cu": 77, "Mn": 136, "Cr": 171, "S": 145}, "rms_displacement_along_one_axis_at_298_K_Å": {"Cu": 0.097, "Mn": 0.088, "Cr": 0.081, "S": 0.083}, "rms_displacement_along_one_axis_at_0_K_Å": {"Cu": 0.047, "Mn": 0.045, "Cr": 0.043, "S": 0.048}}, "structure": {"cell": {"a": 9.978}, "sites": [["Cu", "4a", 0, 0, 0], ["Mn", "4c", 0.25, 0.25, 0.25], ["Cr", "16e", 0.6271, 0.6271, 0.6271], ["S", "16e", 0.3854, 0.3854, 0.3854], ["S", "16e", 0.8673, 0.8673, 0.8673]], "relaxed_in": "r²SCAN", "starting_structure": "a calculated one, made by putting other elements into a structure from the Materials Project or the Crystallography Open Database and relaxing it with the learned potential PET-OMat"}, "ground_state": {"method": "r²SCAN", "program": "dft", "energy_above_hull_meV_per_atom": 5, "magnetic_order": "ferromagnetic"}, "notes_on_the_results": {"notes": ["The zone's boundary is listed only where a wave doubles the cell. The softest mode there has 45% of its kinetic energy on S and 39% on Cr, and moves the atoms mostly across the wavevector.", "The forces are those of its calculated ferromagnetic order at 0 K.", "The remaining notes are on the crystal's structure and ground state.", "The Mn ions lie on a symmetry axis and, by a rough count from the net moment, may have their d level partly filled, and no run started from a Jahn–Teller distortion that alternates from ion to ion. So r²SCAN could have missed a gap that needs such a distortion, or an order of the orbitals or charges.", "The ground state's Fermi level lies about 0.3 eV below a gap of about 0.9 eV, with 1 hole between them for every 14 atoms."]}, "run_times": {"this_property": ["r²SCAN single point (14 atoms, 6×6×6 k-mesh, spin-polarised): 41 s on 4 vCPUs (AMD EPYC).", "r²SCAN single point, 24 runs (spin-polarised): from 40 s (14 atoms, 6×6×6 k-mesh) to 2.0 min (28 atoms, 108 k-points) on 16 vCPUs (AMD EPYC), summing to 36 min.", "phonopy, phonon spectrum and thermal properties from given force constants (14 atoms): 2 s on 4 vCPUs (AMD EPYC).", "phonopy, phonon density of states from given force constants (14 atoms): 2 s on 4 vCPUs (AMD EPYC).", "phonopy, phonon dispersion from given force constants (14 atoms): 2 s on 4 vCPUs (AMD EPYC).", "Together these used 9.6 vCPU-hours."]}}